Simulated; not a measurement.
{"formula": "Sc4PtIn3", "space_group": "P4/mmm", "property": "magnetic moments under pressure", "method": {"name": "r²SCAN, from cells of slightly less and more volume with the shape and atoms relaxed, at 0 K", "program": "dft", "known_error": "In our tests of r²SCAN on three strongly magnetic metals, the net moment's fall with pressure was within 12% of the measured one in two of them, but three times too small in YFe₂, and in 29 crystals whose d ln m/d ln V was 1 or more, another meta-GGA found no magnetic order in half, and typically differed by a factor of two in the rest."}, "notes": ["The values leave out spin–orbit coupling.", "The remaining notes are on the crystal's structure and ground state.", "r²SCAN can give a metal moments that are too large, or that the real one lacks, and can choose the wrong order."], "caution": "The crystal's structure or ground state is in some doubt; see the notes after the results.", "structure": {"cell": {"a": 3.254, "c": 16.111}, "sites": [["Sc", "2g", 0, 0, 0.101], ["Sc", "2g", 0, 0, 0.3671], ["Pt", "1c", 0.5, 0.5, 0], ["In", "1d", 0.5, 0.5, 0.5], ["In", "2h", 0.5, 0.5, 0.2358]], "relaxed_in": "r²SCAN", "starting_structure": "a calculated one from the Alexandria database"}, "values": {"log_moment_slope_with_log_volume": 0.05, "hydrostatic_bulk_modulus_GPa": 80.3}, "ground_state": {"method": "r²SCAN", "program": "dft", "energy_above_hull_meV_per_atom": 42, "magnetic_order": "antiferromagnetic", "kind_of_order_is_decided_in_this_method": false}, "notes_on_the_results": {"notes": ["With 2% less and more volume (steps of 0.02 in ln V), and the shape and atoms relaxed, in the same magnetic order, the pressure changes by +1.68 and −1.53 GPa, which is a bulk modulus of 80.3 GPa. Each 1% of volume changes a by 0.25% and c by 0.50%.", "The integral of the spin density's size, which is 0.16 μB per atom, changes by −0.05% when squeezed and by +0.17% when stretched, so d ln m/d ln V is 0.05.", "The remaining notes are on the crystal's structure and ground state.", "The magnetic order is undecided, since the lowest states are too close to rank with confidence."]}, "run_times": {"this_property": ["r²SCAN relaxation in a fixed cell, 7 runs (16 atoms, 242 k-points, spin-polarised): from 20 s (2 steps) to 83 s (3 steps) on 16 vCPUs, summing to 6.0 min."]}}